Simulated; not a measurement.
{"material": "amorphous Mg₀.₆Al₀.₄O₀.₇₃N₀.₃₁ on GaN", "family": "amorphous insulators on GaN and silicon carbide", "design": {"channel": "GaN", "host": "Mg", "guest": "Al", "share": 0.4, "nitrogen": 0.3}, "what": "band alignment of amorphous Mg₀.₆Al₀.₄O₀.₇₃N₀.₃₁ on GaN(0001)", "method": "The line-up is the mean of 10 stacks in r²SCAN, and the insulator's edges are the median of 6 vibrating cells in dielectric-dependent PBE0. All were quenched with the learned potential PET-MAD. The channel's edges are HSE06's, with spin–orbit coupling. The code is our DFT code, but for the channel's lattice and spin–orbit shift and the permittivity, which are VASP's. The interfaces are abrupt, with no interlayer. A stack has a gap if r²SCAN gives it over 0.3 eV at its one k-point. The others are averaged in, and the barriers are unsound if they are the majority. The optical permittivity is from r²SCAN in VASP.", "check_against_measurements": {"summary": "Barriers for holes were compared with 18 photoemission values from three groups, mostly of simple oxides on GaN. A change of insulator within one group's values was 0.63 eV off, against 1.03 eV for predicting no change, but among the metal oxides alone it was hardly better than predicting no change. Barriers for electrons failed the same check (1.6 eV off, no better than no change), and oxynitrides, the interface's own dipole and the other properties are unchecked.", "properties": {"barrier for holes": {"bar": "missed, with an error in a change of 0.63 eV, where 0.5 was allowed and predicting no change gives 1.03", "least_change_taken_as_resolved": "0.65 eV"}}, "failed": {"barrier for electrons": "an error in a change of 1.63 eV, against a bar of 0.50 and 1.60 for predicting no change"}}, "known_limit": "Against 12 measured cases on GaN and SiC, ten of this method's conduction edges were within about 0.8 eV, as often high as low. MgO's was about 3 eV too low, and that of an oxide of Al and Ti 1.5 eV too high. So a change in the barrier for electrons between insulators was no better than predicting none.", "caveats": ["By our own rule, a cell is partly crystallised if its cations' strongest Bragg peak is over half a perfect crystal's. Glassy ones have 0.15 to 0.4 of it, and some lie between.", "The hybrid's gaps of these glasses can miss those of real films by about 2 eV either way. Silica's is 9.9 eV against a measured 8.9 (Afanas'ev and Stesmans, 2000), and MgO's barriers on GaN are 2.3 eV for holes and 0.1 for electrons, against a measured 1.2 and 2.8 (Supardan and colleagues, 2019)."], "why_null": "On GaN, this method put the conduction edge about 3 eV too low for MgO, and 1.5 eV too high for an oxide of Al and Ti, so it gives no barrier for electrons for insulators like those.", "against_photoemission": "This very pair wasn't compared. In the check's MgO on GaN, the insulator's conduction edge over the channel's valence edge is 2.91 eV below one group's measured value, and the barrier for holes is 1.12 eV above one group's measured value. Nitrogen moves the valence edge, and this design may miss by another amount.", "percent_of_stacks_with_a_gap": 90.0, "channel_gap_ev": 3.154, "values": {"electron_barrier_ev": null, "hole_barrier_ev": 0.291, "insulator_gap_ev": 4.431, "density_g_cm3": 2.856, "optical_permittivity": 3.267}, "standard_errors_of_sampling": {"electron_barrier_ev": null, "hole_barrier_ev": 0.136, "insulator_gap_ev": 0.073, "density_g_cm3": 0.007, "optical_permittivity": 0.014}, "partly_crystallised_but_counted_with_the_rest": {"stacks": "0 of 10", "cells_of_the_glass": "0 of 6"}, "definitions": "The barrier for holes is the channel's valence edge less the insulator's, and that for electrons is the insulator's conduction edge less the channel's. By our own rule, the glass's valence edge passes over one filled level for every 20 anions, which in oxides usually puts it 0.2 to 0.7 eV under the highest, and with nitrogen can put it further. Its conduction edge passes over up to as many empty levels that are spread over fewer than ten atoms.", "run_times": ["r²SCAN and HSE06 on the channel's crystal in our DFT code (4 atoms): 11 s on 16 vCPUs (Intel Xeon).", "melt, quench and vibrations of the glass with PET-MAD, 6 runs (133 atoms): 1,603 to 4,838 s each on 4 vCPUs (AMD EPYC, Intel Xeon).", "r²SCAN relaxation of the glass in our DFT code, 6 runs (133 atoms): 153 to 515 s each on 16 vCPUs (Intel Xeon).", "levels of the glass in our DFT code, once with HSE06 and twice with dielectric-dependent PBE0, 6 runs (133 atoms): 308 to 2,222 s each on 16 vCPUs (Intel Xeon).", "melt and quench of the insulator on the channel with PET-MAD, 10 runs (319 atoms): 1,259 to 1,819 s each on 16 vCPUs (AMD EPYC, Intel Xeon).", "r²SCAN relaxation of the stack in our DFT code, 10 runs (409 atoms): 436 to 784 s each on 16 vCPUs (Intel Xeon)."]}